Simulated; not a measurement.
{"formula": "InAs", "space_group": "F-43m", "property": "sound speeds, the Debye temperature, and rough estimates of the thermal conductivity", "method": {"name": "Christoffel's equation for sound, starting from the crystal as relaxed in SCAN", "program": "VASP 6.6.1", "run_in": "SCAN", "by_quantity": ["Debye temperature, longitudinal speed of sound, transverse speed of sound: SCAN, from the elastic constants"], "in_general": "The elastic constants, from strained cells in the ground state's own method, give the speeds and the Debye temperature. Cahill's model gives the conductivity of a glass, and Slack's formula a rough one for the crystal, with no scattering calculated and the anharmonicity guessed from Poisson's ratio. In our test on 51 measured crystals, with r²SCAN's elastic constants, Slack's was typically off by a factor of 2.6, either way. The ground state's own program gives the stresses. Our own scripts fit the elastic constants to them, and apply the published formulas."}, "structure": {"cell": {"a": 6.098}, "sites": [["In", "4a", 0, 0, 0], ["As", "4c", 0.25, 0.25, 0.25]], "relaxed_in": "SCAN", "starting_structure": "a measured one from the Crystallography Open Database"}, "values": {"longitudinal_sound_speed_of_a_polycrystal_in_km/s": 4.14, "shear_sound_speed_of_a_polycrystal_in_km/s": 2.26, "Debye_mean_of_the_sound_speeds_in_km/s": 2.5, "highest_sound_speed_in_any_direction_in_km/s": 4.41, "lowest_sound_speed_in_any_direction_in_km/s": 1.82, "acoustic_impedance_of_a_polycrystal_in_MRayl": 23.0, "Debye_temperature_from_the_elastic_constants_in_K": 244, "least_lattice_thermal_conductivity_at_300_K_by_Cahill's_model_in_W/(m_K)": 0.5, "lattice_thermal_conductivity_at_300_K_by_Slack's_formula_in_W/(m_K)": null}, "notes_on_the_results": {"notes": ["Sound, from the elastic constants by VASP's SCAN: in a polycrystal 4.14 km/s lengthwise and 2.26 in shear, from a bulk modulus of 57.5 GPa, a shear modulus of 28.5 GPa and a density of 5.56 g/cm³. Its acoustic impedance is 23.0 MRayl.", "The three waves' speeds in km/s are 3.84, 2.62 and 2.62 along a. Over all directions they range from 1.82 to 4.41.", "Debye temperature: 244 K, from a mean speed of 2.50 km/s, which is over the single crystal's directions and weights the slowest waves most.", "Cahill's model gives 0.50 W/(m K) at 300 K for the conductivity that its lattice would have as a glass, which is roughly the least that it could have.", "In SCAN it is a metal, whose electrons carry and scatter heat, so Slack's estimate is left out."]}, "run_times": {"this_calculation": ["The learned potential PET-OMat, finite-difference Hessian to precondition DFT's relaxation, 2 runs (2 atoms): 11 to 12 s each on 4 vCPUs (AMD EPYC).", "VASP, SCAN relaxation in a fixed cell for the elastic constants, 2 runs (2 atoms, 19×19×19 k-mesh, 2 steps): 8.6 to 11 min each on 16 vCPUs.", "Together these used 5.4 vCPU-hours."]}}